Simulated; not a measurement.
{"formula": "NaPtO(SO4)", "space_group": "C2/c", "property": "effective masses", "method": {"name": "r²SCAN without spin–orbit coupling or phonons, as the bare bands' conductivity masses, averaged over each edge's carriers at 300 K", "program": "The DFT code and BoltzTraP2 26.3.1", "known_error": "We have no test on magnets, whose masses depend strongly on the functional."}, "notes": ["A carrier's mass is the harmonic mean over directions.", "The distance to the next band is the least at one k-point, among the states within 0.1 eV of the edge.", "Spin–orbit coupling on its heavy atoms can change the masses markedly.", "The moments are held in their order, which a real crystal may have lost at 300 K. Another order, even of nearly the same energy, can halve or double a heavy mass.", "Values are capped at 50 mₑ. A heavier mass is only rough, and the interpolation's noise can make it far too light.", "The remaining notes are on the crystal's structure and ground state.", "The ground state leaves out spin–orbit coupling, which may narrow its gap.", "r²SCAN can choose the wrong magnetic order, or give one to a crystal that really has none."], "caution": "Some of these results are doubtful; see the notes after them.", "values": {"electron_mass_mₑ": 0.36, "electron_masses_by_direction_mₑ": {"along c": 0.12, "normal to the bc plane": "over 50", "along b": "over 50"}, "electron_density_of_states_mass_mₑ": 6.1, "effective_density_of_conduction_states_at_300_K_per_cm3": 3.8e+20, "distance_to_the_next_conduction_band_of_its_spin_eV": 0.0, "hole_mass_mₑ": 1.6, "hole_masses_by_direction_mₑ": {"along c": 0.55, "along b": 32, "normal to the bc plane": 38}, "hole_density_of_states_mass_mₑ": 9.4, "effective_density_of_valence_states_at_300_K_per_cm3": 7.2e+20, "distance_to_the_next_valence_band_of_its_spin_eV": 0.0}, "structure": {"cell": {"a": 7.348, "b": 8.85, "c": 6.609, "beta": 97.51}, "sites": [["Na", "4e", 0, 0.3717, 0.25], ["Pt", "4a", 0, 0, 0], ["S", "4e", 0, 0.7188, 0.25], ["O", "4e", 0, 0.1046, 0.25], ["O", "8f", 0.104, 0.3722, 0.9074], ["O", "8f", 0.1313, 0.1768, 0.6545]], "relaxed_in": "r²SCAN", "starting_structure": "a calculated one from the Alexandria database"}, "ground_state": {"method": "r²SCAN", "program": "dft", "energy_above_hull_meV_per_atom": 73, "magnetic_order": "antiferromagnetic"}, "notes_on_the_results": {"notes": ["Electrons: 0.12 mₑ along c, 310 normal to the bc plane and 820 along b, with a harmonic mean of 0.36. Their density-of-states mass, with all bands and valleys, is 6.08 mₑ. Two bands of one spin meet at the edge, to within 5 meV.", "HSE06 puts a band edge in another valley, so the masses may differ from these.", "The gap of these bands, 0.31 eV, is well under HSE06's, 1.49, but HSE06 can overstate the gaps of such compounds, so either may be the nearer.", "The real crystal may be a metal, without these band edges.", "The magnetic cell is twice as large as the crystal's primitive cell. That folds the bands, so the next band can be the same one, brought from another wavevector.", "A check of the slopes at some points suggests that the interpolation makes the holes about 11% too light.", "The remaining notes are on the crystal's structure and ground state.", "In r²SCAN, a gap as narrow as this crystal's is often half the real one, or less."]}, "run_times": {"this_property": ["r²SCAN single point with band energies, 7 runs (32 atoms, 216 k-points, spin-polarised): from 47 s (bands at 2 k-points) to 3.4 min (bands at 256 k-points) on 16 vCPUs (Intel Xeon), summing to 16 min.", "BoltzTraP2, band interpolation and Boltzmann transport (32 atoms, 16 bands, 782 irreducible k-points): 23 s on 4 vCPUs (AMD EPYC).", "Together these used 4.3 vCPU-hours."]}}